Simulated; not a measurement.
{"formula": "Bi2Se3", "space_group": "R-3m", "property": "point defect", "of": {"defect": "Se on Bi's site"}, "method": {"name": "r²SCAN+rVV10 supercell at one k-point, searched from several starting structures in PBEsol, corrected for its size, and set against HSE06's band edges, with the energies of the states that are stable or nearly so from a larger supercell of 95 atoms", "program": "VASP 6.6.1, with our DFT code for the band edges and the permittivity, and pydefect 0.10.1 for the correction", "known_error": "This sort of defect wasn't checked systematically, but donors' levels deeper than 0.1 eV were 0.4 eV from measured ones on average, and anion vacancies' 0.6 eV; formation energies were 0.5 eV off for Schottky and Frenkel pairs, nearly all in halides, and a like calculation of neutral oxygen vacancies was 0.8 eV off; those tests had no larger supercell."}, "notes": ["Charges from +1 to −1 were calculated, in a supercell of 50 atoms whose images lie 11.0 Å apart. There, at one mean-value k-point, away from Γ, VASP relaxed twelve defect structures with PBEsol, and then, with r²SCAN+rVV10, the best at each charge that the defect held. A relaxation stops, often at its first step in the second functional, once it is predicted to gain under 4 meV more in the first or 8 meV in the second, and that gain is counted. One that runs out of steps may have up to 50 meV left. The size correction (after Kumagai and Oba) uses a static permittivity of 14 to 81 by axis.", "The remaining notes are on the crystal's structure and ground state.", "Without spin–orbit coupling, the gap in r²SCAN+rVV10 of a compound of Pb, Bi or Po can be far wider than the real one, as it is in PbTe and Bi₂Te₃.", "With spin–orbit coupling a gap in r²SCAN+rVV10 is usually too narrow, so it needn't be nearer the real one than the gap without."], "caution": "Some of these results are doubtful; see the notes after them.", "values": {"host_band_gap_eV": 0.82, "stable_charges": [1, -1], "further_charges_may_be_stable": true, "transition_levels": [{"charges": "+1/-1", "above_valence_band_eV": 0.4, "below_conduction_band_eV": 0.42}], "formation_energy_with_fermi_level_at_valence_band_top_eV": {"+1": 0.54, "0": 0.97, "-1": 1.35}, "formation_energy_with_fermi_level_in_mid_gap_eV": 0.94, "growth_for_these_energies": {"favours_the_defect": "most", "chemical_potentials_from_elements_at_0_K_eV": {"Se": 0.0, "Bi": -1.1}, "in_equilibrium_with": ["elemental Se"]}, "opposite_growth": {"chemical_potentials_from_elements_at_0_K_eV": {"Se": -0.73, "Bi": 0.0}, "in_equilibrium_with": ["elemental Bi"], "adds_to_formation_energy_eV": 1.83}, "capture_of_a_carrier": {"charge_before": 0, "captures": "hole", "zero_phonon_line_eV": 0.43, "relaxation_energy_eV": 0.41, "mean_phonon_energy_meV": 8, "huang_rhys_factor": 52.1, "classical_barrier_to_nonradiative_capture_eV": 0.0, "emission_peak_if_radiative_eV": null, "emission_width_at_300_K_eV": null}}, "structure": {"cell": {"a": 4.144, "c": 29.345}, "sites": [["Bi", "6c", 0, 0, 0.3992], ["Se", "3a", 0, 0, 0], ["Se", "6c", 0, 0, 0.2145]], "relaxed_in": "r²SCAN+rVV10", "starting_structure": "a measured one from the Crystallography Open Database"}, "ground_state": {"method": "r²SCAN+rVV10", "program": "our DFT code", "energy_above_hull_meV_per_atom": 0, "magnetic_order": "none"}, "notes_on_the_results": {"notes": ["Aligned by the mean electrostatic potential, HSE06's valence-band top lies 0.16 eV below r²SCAN+rVV10's, and its conduction-band bottom 0.06 eV above r²SCAN+rVV10's, whose gap is 0.61 eV with the supercell's settings. Spin–orbit coupling is left out, and may narrow that gap by up to about 1 eV. Unless it is said below, a deep level stays put while those edges move, so its depth changes by that edge's shift.", "With r²SCAN+rVV10, VASP also relaxed the states that are stable or nearly so in a larger supercell, of 95 atoms whose images lie 14.3 Å apart, and corrected them likewise. That changed their energies by −0.03 eV at +1, −0.04 eV at 0 and 0.00 eV at −1. The results include those changes, while the structures, the relaxation that follows a capture and any other state's energy are the first cell's. Counting from the valence-band top, the first cell alone gave (+1/−1) at 0.39 eV.", "The level (+1/−1) takes more than one electron at once, but there the charge 0 lies 0.03 eV higher, so near that a negative U isn't shown.", "At a charge of +1, it has 6 Se at 2.49 to 3.02 Å, where Bi had 6 Se at 2.85 to 3.08 Å. At a charge of −1, it has 3 Se at 2.53 to 2.62 Å, where Bi had 6 Se at 2.85 to 3.08 Å, and lies 1.3 Å off the site.", "At a charge of 0 the defect can capture a hole from the valence-band top, which frees 0.43 eV. The atoms then move, by 8.5 amu^½ Å in mass-weighted distance, and give 0.41 eV to phonons, so the emission peaks at 0.02 eV. Of that relaxation, 0.05 eV is the correction for the cell's size, mostly for the ions' polarisation beyond it. The motion and its forces are only those within the cell. By the forces that set off that motion, the phonons' mean energy is 8 meV, and so the Huang–Rhys factor is 52. That makes the band 0.14 eV wide at half its height in the cold, and 0.35 eV at 300 K. The two states' parabolas cross 0.00 eV up, which is the classical barrier to capture without light. Any error in HSE06's gap passes into these energies. This capture is at the level (+1/0), 0.43 eV above the valence-band top and 0.39 eV below the conduction-band bottom. That isn't among the levels above, since the state at a charge of 0 misses being stable by 0.03 eV where it comes nearest. In that state, with one unpaired electron and 68% of the atoms' spin on two Se, it has 2 Se at 2.38 Å, where Bi had 6 Se at 2.85 to 3.08 Å, and lies 0.5 Å off the site. Stiff modes rule the phonons' mean energy, so the Huang–Rhys factor is a lower bound. By these energies so much of what the capture frees goes to phonons that it would hardly give light, so its peak and width are only for information. In our tests in GaN, this method's emission peaks were 0.15 to 0.9 eV too low.", "Places off the site weren't searched at a charge of +1, and so small an ion may lie lower at one. Only the nearest neighbours are listed, so longer bonds may be left out."]}, "run_times": {"this_property": ["Our DFT code, r²SCAN single point, 2 runs (5 atoms): 5 s (100 k-points) and 8 s (338 k-points) on 4 vCPUs (AMD EPYC).", "Our DFT code, r²SCAN single point with band energies, 3 runs (5 atoms): from 4 s (121 k-points, bands at 4 k-points) to 13 s (200 k-points, bands at 104 k-points) on 4 vCPUs (AMD EPYC), summing to 25 s.", "Our DFT code, HSE06 single point with band energies (5 atoms, 121 k-points, bands at 4 k-points): 66 s on 16 vCPUs (AMD EPYC).", "Our DFT code, r²SCAN DFPT Γ-point phonons, permittivity and Born charges with their ground state (5 atoms, 338 k-points, further k-points of its own for the field's response): 59 s on 16 vCPUs (AMD EPYC).", "pydefect, finite-size charge corrections, 15 runs: 2 to 4 s each on 4 vCPUs (Intel Xeon), summing to 41 s.", "Its runs, timed or not, include those on the perfect crystal, and any on an element, but not those behind its hull of competing phases."]}}